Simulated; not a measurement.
{"formula": "NbCoAs2", "space_group": "Pnma", "property": "magnetic ground state among collinear orders", "method": {"name": "r²SCAN", "program": "dft", "known_error": "On metals of V to Ni other than oxides and halides in our tests, it told rightly whether a magnet has a net moment or is an antiferromagnet in 82 of 96, made strong magnets' net moments 14% too large on average, and gave moments to 13 of 22 that have no magnetic order. Its competing phases and elements may have used any of our builds. Put on one zero, their energies agreed within 0.13 meV per atom in nine of ten, but about one magnetic run in fifty ended in another state."}, "notes": ["The moments are spins alone, and a site's is that within a sphere whose radius is about 0.4 of its atom's shortest bond.", "r²SCAN puts the magnetic metals Cr, Fe and Co too low in energy beside many of their compounds, so one that has been made can seem unstable, most of all where that element is among its competing phases.", "Plain r²SCAN's moments in the antiferromagnetic metals that we tested were about right where the measured ones are large, but 1 to 2 μB too high where those are about 2 μB or less. Plain r²SCAN also gives moments, small or large, to many metals that have no magnetic order."], "caution": "Some of these results are doubtful; see the notes after them.", "values": {"magnetic_order": "antiferromagnetic", "kind_of_order_is_decided_in_this_method": true, "net_moment_μB_per_formula_unit": 0.0, "site_moments_μB": {"Co": [0.73, -0.73]}, "list_of_orders": [{"order": "the ground state's order (spins opposed in half of the Co–Co pairs at 2.79 Å and all at 4.95 Å)", "energy_meV_per_magnetic_atom": -5.8}, {"order": "spins opposed in none of the Co–Co pairs at 2.79 Å and half at 4.95 Å (0.6 μB on Co)", "energy_meV_per_magnetic_atom": -5.5}, {"order": "spins opposed in half of the Co–Co pairs at 2.79 Å and half at 4.95 Å", "energy_meV_per_magnetic_atom": -4.2}, {"order": "parallel spins (0.5 μB on Co)", "energy_meV_per_magnetic_atom": 0}]}, "structure": {"cell": {"a": 5.581, "b": 3.493, "c": 12.538}, "sites": [["Nb", "4c", 0.0027, 0.25, 0.1722], ["Co", "4c", 0.0112, 0.25, 0.4125], ["As", "4c", 0.1475, 0.25, 0.6885], ["As", "4c", 0.2058, 0.25, 0.9621]], "relaxed_in": "r²SCAN", "starting_structure": "a calculated one from the Open Quantum Materials Database"}, "ground_state": {"method": "r²SCAN", "program": "dft", "energy_above_hull_meV_per_atom": 42}, "notes_on_the_results": {"notes": ["By their coarse meshes of k-points, the list's energies can be several meV off.", "Spins are opposed in half of the Co–Co pairs at 2.81 Å and in all at 3.49 Å. The spins form (210) layers 1.0 to 1.2 Å apart, two up and two down.", "This is the lowest state found from 11 collinear starts. The list's distances and energies, per Co, are from rougher runs with fewer k-points, on the structure relaxed from parallel spins. With the two compared states relaxed and with the full k-points, this state lies 7.9 meV per Co below parallel spins. The list leaves out further states, from +1.3 up."]}}